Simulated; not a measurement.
{"formula": "Ca8AuAs5", "space_group": "I-4", "property": "Mössbauer parameters", "of": {"nucleus": "197Au"}, "method": {"name": "r²SCAN+rVV10", "program": "dft", "known_error": "Those of linear gold(I) were 11 to 38% too small, and those of square-planar gold(III) up to 1.9 mm/s off, most of all where the measured one is near zero."}, "notes": ["Spin–orbit coupling is left out, which can move the gradients at and beside Au. In our tests it moved some heavy elements' by next to nothing, and Bi's in Bi₂Se₃ by over half.", "The line was fitted to shifts from −1.47 to +2.45 mm/s, so one outside that range may be further off.", "The remaining notes are on the crystal's structure and ground state.", "The gap in r²SCAN+rVV10 is typically 20 to 30% too narrow, by our tests.", "With spin–orbit coupling a gap in r²SCAN+rVV10 is usually too narrow, so it needn't be nearer the real one than the gap without."], "values": {"sites": {"Au": {"isomer_shift_mm_per_s": null, "quadrupole_splitting_mm_per_s": -0.39, "Vzz_1e21_V_per_m2": -3.71, "asymmetry": 0, "Vzz_axis": "along c"}}}, "structure": {"cell": {"a": 8.938, "c": 8.854}, "sites": [["Ca", "8g", 0.0729, 0.3324, 0.9462], ["Ca", "8g", 0.072, 0.1877, 0.3161], ["Au", "2a", 0, 0, 0], ["As", "2c", 0, 0.5, 0.25], ["As", "8g", 0.1342, 0.2514, 0.6315]], "relaxed_in": "r²SCAN+rVV10", "starting_structure": "a guess, made by putting other elements into another crystal's structure, and relaxing or resizing it with learned potentials"}, "ground_state": {"method": "r²SCAN+rVV10", "program": "dft", "energy_above_hull_meV_per_atom": 0, "magnetic_order": "none"}, "notes_on_the_results": {"notes": ["The parameters are for atoms at rest. Velocities are for the γ ray of 77.3 keV. The splitting has the sign of eQVzz, for the ground level's tabulated quadrupole moment Q of +547 mb (Stone, IAEA, INDC(NDS)-0833, 2021).", "At Au the isomer shift comes out as +8.53 mm/s.", "By Löwdin's projections in the DFT code, Au's d orbitals hold 9.78 electrons, and dxy + dx²−y² − (dxz + dyz)/2 − dz² is −0.01, with z along the axis of Vzz. These counts move charge from anions to cations, so they compare only between sites with like neighbours, and to about 0.03 electron. A positive imbalance makes Vzz more positive, but uneven p orbitals, which aren't counted, often outweigh it.", "The isomer shift is against a source in Pt, from the density at the nucleus by a straight line that is fitted to the measured shifts of 12 sites. It misses those by nearly a fifth of their range, so the shift isn't given as a value."]}, "run_times": {"this_property": ["r²SCAN+rVV10 single point with electric field gradients (14 atoms, 108 k-points): 55 s on 4 vCPUs (Intel Xeon).", "r²SCAN+rVV10 single point (14 atoms, 108 k-points): 44 s on 4 vCPUs (AMD EPYC).", "Together these used 6.6 vCPU-minutes."]}}